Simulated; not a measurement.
{"formula": "Y4Sb2PTe", "space_group": "P2/m", "property": "orbital make-up of the electronic states", "method": {"name": "r²SCAN+rVV10, with Löwdin's projections of the states", "program": "our DFT code", "known_error": "In our tests on 61 crystals, our DFT code and VASP agreed within 0.05 eV on a centre and 1 point on a share nine times in ten, but another choice of orbitals often changes a share by 10 to 60% of itself, and typically moves a centre by 0.1 eV, or by 0.3 for an early metal's d and 0.7 for a metal's p."}, "notes": ["Our DFT code projects the states on free atoms' orbitals, made orthogonal by Löwdin's method, and our own script averages over energy, so counts and shares are approximate.", "A shell's centre is the mean energy of the middle 80% of its filled states, over all its element's atoms, and its marks are the means around their 10% and 90% points. Its count includes its share of the bonds, so a formally empty shell has one too.", "Energies are from the Fermi level, and states are counted down to −17 eV. A shell may have gaps between its marks, so its centre is a mean and needn't be a level. Weight in a distant band can pull a mark far out, and the centre too.", "Densities of states are of both spins, and are converged to about 5%, except beside narrow peaks and in dips. Those at the Fermi level are averaged over about 0.1 eV, so beside a steep edge they take in its tail.", "The rest of the states lies in shells that aren't named, such as most elements' outer s, or in no orbital, as between the atoms. Most metals' empty p shells aren't projected on, so their neighbours' counts and shares take in part of that weight.", "The d shell of Y is wide enough to take in part of the neighbours' states, so its weight in the filled states and at the Fermi level can be too high.", "These states are calculated without spin–orbit coupling, which would split Sb 5p and Te 5p."], "values": {"filled_shells": {"Y 4d": {"electrons_per_atom": 2.0, "centre_eV": null, "lower_mark_eV": null, "upper_mark_eV": -1.0}, "Sb 5s": {"electrons_per_atom": 1.5, "centre_eV": -9.61, "lower_mark_eV": -10.1, "upper_mark_eV": -8.7}, "Sb 5p": {"electrons_per_atom": 3.9, "centre_eV": -2.69, "lower_mark_eV": -4.3, "upper_mark_eV": -1.6}, "P 3p": {"electrons_per_atom": 4.1, "centre_eV": -3.11, "lower_mark_eV": -4.3, "upper_mark_eV": -2.1}, "Te 5s": {"electrons_per_atom": 1.6, "centre_eV": -12.72, "lower_mark_eV": -12.9, "upper_mark_eV": -12.1}, "Te 5p": {"electrons_per_atom": 4.5, "centre_eV": -4.38, "lower_mark_eV": -5.2, "upper_mark_eV": -2.8}}, "states_at_the_fermi_level_per_eV_per_atom": 0.24, "mean_states_per_eV_per_atom_in_ranges_from_the_fermi_level": {"−1.5 to 0 eV": 0.17, "−0.3 to 0 eV": 0.2, "0 to 0.3 eV": 0.33, "0 to 1.5 eV": 0.47}, "shares_at_the_fermi_level_percent": {"Y 4d": 80, "Sb 5p": 9, "Te 5p": 3, "P 3p": 3, "the rest": 6}, "states_at_the_fermi_level_per_eV_per_atom_of_its_element": {"Y 4d": 0.37, "Sb 5s": 0.002, "Sb 5p": 0.081, "P 3p": 0.055, "Te 5s": 0.003, "Te 5p": 0.055}}, "structure": {"cell": {"a": 7.388, "b": 4.261, "c": 7.431, "beta": 109.36}, "sites": [["Y", "2m", 0.2639, 0, 0.769], ["Y", "2n", 0.2542, 0.5, 0.2341], ["Sb", "1a", 0, 0, 0], ["Sb", "1f", 0, 0.5, 0.5], ["P", "1e", 0.5, 0.5, 0], ["Te", "1g", 0.5, 0, 0.5]], "relaxed_in": "r²SCAN+rVV10", "starting_structure": "a calculated one from the Alexandria database"}, "ground_state": {"method": "r²SCAN+rVV10", "program": "our DFT code", "energy_above_hull_meV_per_atom": 63, "magnetic_order": "none"}, "notes_on_the_results": {"notes": ["Part of Y 4d lies far down, among the s bands, which pull its lower mark down to −8.5 eV, and can pull its centre too, which comes out at −3.27 eV, so neither is given as a value.", "Within 1.5 eV of the Fermi level the density of states, per eV and atom and averaged over about 0.1 eV, is highest (0.71) at the upper end of that range. Within 1.5 eV of the Fermi level it is lowest (0.093) at −0.80 eV."]}, "run_times": {"this_property": ["Our DFT code, r²SCAN+rVV10 single point with density of states (8 atoms, 200 k-points, 1,600-point k-mesh for the density of states): 39 s on 16 vCPUs (AMD EPYC)."]}}